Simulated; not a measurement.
{"material": "amorphous Si₀.₇Al₀.₃O₁.₅₉N₀.₁₈ on 4H-SiC", "family": "amorphous insulators on GaN and silicon carbide", "design": {"channel": "4H-SiC", "host": "Si", "guest": "Al", "share": 0.3, "nitrogen": 0.1}, "what": "one periodic stack of amorphous Si₀.₇Al₀.₃O₁.₅₉N₀.₁₈ and 4H-SiC(0001), with two interfaces", "formula": "Al12C120H24N8O74Si148", "method": "Quenched from the melt with the learned potential PET-MAD, and partly relaxed in r²SCAN with the channel's inner planes held. The barriers use this stack's line-up, HSE06 edges for the channel, and dielectric-dependent PBE0 edges for the vibrating glass. The channel is two mirrored halves, whose backs are capped with hydrogen and face each other across a gap.", "check_against_measurements": {"summary": "Barriers for holes were compared with 18 photoemission values from three groups, mostly of simple oxides on GaN. A change of insulator within one group's values was 0.63 eV off, against 1.03 eV for predicting no change, but among the metal oxides alone it was hardly better than predicting no change. Barriers for electrons failed the same check (1.6 eV off, no better than no change), and oxynitrides, the interface's own dipole and the other properties are unchecked.", "properties": {"barrier for holes": {"bar": "missed, with an error in a change of 0.63 eV, where 0.5 was allowed and predicting no change gives 1.03", "least_change_taken_as_resolved": "0.65 eV"}}, "failed": {"barrier for electrons": "an error in a change of 1.63 eV, against a bar of 0.50 and 1.60 for predicting no change"}}, "known_limit": "Against 12 measured cases on GaN and SiC, ten of this method's conduction edges were within about 0.8 eV, as often high as low. MgO's was about 3 eV too low, and that of an oxide of Al and Ti 1.5 eV too high. So a change in the barrier for electrons between insulators was no better than predicting none.", "caveats": ["By our own rule, a cell is partly crystallised if its cations' strongest Bragg peak is over half a perfect crystal's. Glassy ones have 0.15 to 0.4 of it, and some lie between.", "The hybrid's gaps of these glasses can miss those of real films by about 2 eV either way. Silica's is 9.9 eV against a measured 8.9 (Afanas'ev and Stesmans, 2000), and MgO's barriers on GaN are 2.3 eV for holes and 0.1 for electrons, against a measured 1.2 and 2.8 (Supardan and colleagues, 2019)."], "against_photoemission": "This very pair wasn't compared. In the check's SiO₂ on 4H-SiC, the insulator's conduction edge over the channel's valence edge is 0.13 eV above one group's measured value, and the barrier for holes is 0.88 eV above one group's measured value. Nitrogen moves the valence edge, and this design may miss by another amount.", "quench_ps": 13.8, "partly_crystallised": false, "strongest_bragg_peak_of_the_cations": 0.27, "barriers_ev": {"electrons": 2.632, "holes": 2.311}, "r2scan_gap_at_one_k_point_ev": 1.342, "largest_force_left_ev_angstrom": 0.061, "structure_from_learned_potential": {"lattice_angstrom": [[9.228, 5.328, 0.0], [-9.228, 5.328, 0.0], [0.0, 0.0, 45.317]], "sites_fractional": [["Si", 0.0028, 0.4989, 0.6035], ["Si", 0.1566, 0.827, 0.6036], ["Si", 0.0031, 0.0054, 0.6043], ["Si", 0.1703, 0.3398, 0.6068], ["Si", 0.3359, 0.6768, 0.6038], ["Si", 0.3351, 0.1699, 0.6043], ["Si", 0.5009, 0.4979, 0.6052], ["Si", 0.6657, 0.8316, 0.6045], ["Si", 0.4986, 0.0017, 0.6045], ["Si", 0.6651, 0.3342, 0.6046], ["Si", 0.8288, 0.6648, 0.6024], ["Si", 0.8332, 0.1694, 0.6073], ["C", 0.1671, 0.6682, 0.5895], ["C", 0.3278, 0.9974, 0.5919], ["C", 0.1695, 0.1726, 0.5913], ["C", 0.336, 0.5065, 0.5924], ["C", 0.5021, 0.8379, 0.5902], ["C", 0.5001, 0.3337, 0.5893], ["C", 0.6638, 0.6646, 0.5902], ["C", 0.8335, 0.0023, 0.5921], ["C", 0.6666, 0.1676, 0.5918], ["C", 0.8339, 0.4992, 0.5907], ["C", 0.9966, 0.8347, 0.5901], ["C", 0.0005, 0.3309, 0.5913], ["Si", 0.167, 0.667, 0.5485], ["Si", 0.3322, 0.9994, 0.5494], ["Si", 0.1672, 0.1684, 0.5495], ["Si", 0.3337, 0.501, 0.5498], ["Si", 0.5003, 0.834, 0.5489], ["Si", 0.5, 0.3335, 0.5487], ["Si", 0.6656, 0.6659, 0.5488], ["Si", 0.8334, 0.001, 0.5498], ["Si", 0.667, 0.1668, 0.5496], ["Si", 0.833, 0.4993, 0.549], ["Si", 0.9995, 0.8338, 0.5487], ["Si", 1.0, 0.332, 0.5496], ["C", 0.1667, 0.5, 0.5354], ["C", 0.3333, 0.8333, 0.5354], ["C", 0.1667, 1.0, 0.5354], ["C", 0.3333, 0.3333, 0.5354], ["C", 0.5, 0.6667, 0.5354], ["C", 0.5, 0.1667, 0.5354], ["C", 0.6667, 0.5, 0.5354], ["C", 0.8333, 0.8333, 0.5354], ["C", 0.6667, 1.0, 0.5354], ["C", 0.8333, 0.3333, 0.5354], ["C", 0.0, 0.6667, 0.5354], ["C", 0.0, 0.1667, 0.5354], ["Si", 0.1667, 0.5, 0.4936], ["Si", 0.3333, 0.8333, 0.4936], ["Si", 0.1667, 1.0, 0.4936], ["Si", 0.3333, 0.3333, 0.4936], ["Si", 0.5, 0.6667, 0.4936], ["Si", 0.5, 0.1667, 0.4936], ["Si", 0.6667, 0.5, 0.4936], ["Si", 0.8333, 0.8333, 0.4936], ["Si", 0.6667, 1.0, 0.4936], ["Si", 0.8333, 0.3333, 0.4936], ["Si", 0.0, 0.6667, 0.4936], ["Si", 0.0, 0.1667, 0.4936], ["C", 0.1667, 0.6667, 0.4797], ["C", 0.3333, 0.0, 0.4797], ["C", 0.1667, 0.1667, 0.4797], ["C", 0.3333, 0.5, 0.4797], ["C", 0.5, 0.8333, 0.4797], ["C", 0.5, 0.3333, 0.4797], ["C", 0.6667, 0.6667, 0.4797], ["C", 0.8333, 0.0, 0.4797], ["C", 0.6667, 0.1667, 0.4797], ["C", 0.8333, 0.5, 0.4797], ["C", 0.0, 0.8333, 0.4797], ["C", 0.0, 0.3333, 0.4797], ["Si", 0.1667, 0.6667, 0.438], ["Si", 0.3333, 0.0, 0.438], ["Si", 0.1667, 0.1667, 0.438], ["Si", 0.3333, 0.5, 0.438], ["Si", 0.5, 0.8333, 0.438], ["Si", 0.5, 0.3333, 0.438], ["Si", 0.6667, 0.6667, 0.438], ["Si", 0.8333, 0.0, 0.438], ["Si", 0.6667, 0.1667, 0.438], ["Si", 0.8333, 0.5, 0.438], ["Si", 0.0, 0.8333, 0.438], ["Si", 0.0, 0.3333, 0.438], ["C", 1.0, 0.5, 0.4243], ["C", 0.1667, 0.8333, 0.4243], ["C", 0.0, 0.0, 0.4243], ["C", 0.1667, 0.3333, 0.4243], ["C", 0.3333, 0.6667, 0.4243], ["C", 0.3333, 0.1667, 0.4243], ["C", 0.5, 0.5, 0.4243], ["C", 0.6667, 0.8333, 0.4243], ["C", 0.5, 1.0, 0.4243], ["C", 0.6667, 0.3333, 0.4243], ["C", 0.8333, 0.6667, 0.4243], ["C", 0.8333, 0.1667, 0.4243], ["Si", 1.0, 0.5, 0.3825], ["Si", 0.1667, 0.8333, 0.3825], ["Si", 0.0, 0.0, 0.3825], ["Si", 0.1667, 0.3333, 0.3825], ["Si", 0.3333, 0.6667, 0.3825], ["Si", 0.3333, 0.1667, 0.3825], ["Si", 0.5, 0.5, 0.3825], ["Si", 0.6667, 0.8333, 0.3825], ["Si", 0.5, 1.0, 0.3825], ["Si", 0.6667, 0.3333, 0.3825], ["Si", 0.8333, 0.6667, 0.3825], ["Si", 0.8333, 0.1667, 0.3825], ["C", 0.1667, 0.6667, 0.3686], ["C", 0.3333, 0.0, 0.3686], ["C", 0.1667, 0.1667, 0.3686], ["C", 0.3333, 0.5, 0.3686], ["C", 0.5, 0.8333, 0.3686], ["C", 0.5, 0.3333, 0.3686], ["C", 0.6667, 0.6667, 0.3686], ["C", 0.8333, 0.0, 0.3686], ["C", 0.6667, 0.1667, 0.3686], ["C", 0.8333, 0.5, 0.3686], ["C", 0.0, 0.8333, 0.3686], ["C", 0.0, 0.3333, 0.3686], ["H", 0.1667, 0.6667, 0.345], ["H", 0.3333, 0.0, 0.345], ["H", 0.1667, 0.1667, 0.345], ["H", 0.3333, 0.5, 0.345], ["H", 0.5, 0.8333, 0.345], ["H", 0.5, 0.3333, 0.345], ["H", 0.6667, 0.6667, 0.345], ["H", 0.8333, 0.0, 0.345], ["H", 0.6667, 0.1667, 0.345], ["H", 0.8333, 0.5, 0.345], ["H", 0.0, 0.8333, 0.345], ["H", 0.0, 0.3333, 0.345], ["Si", 0.0017, 0.5002, 0.9988], ["Si", 0.1669, 0.835, 0.9983], ["Si", 0.0078, 0.0037, 0.9984], ["Si", 0.1728, 0.3444, 0.0016], ["Si", 0.3371, 0.6729, 0.0025], ["Si", 0.3344, 0.171, 0.0072], ["Si", 0.4986, 0.5083, 1.0], ["Si", 0.6655, 0.8423, 0.9993], ["Si", 0.5023, 0.0066, 0.9994], ["Si", 0.672, 0.3417, 0.9993], ["Si", 0.8335, 0.6754, 0.9982], ["Si", 0.839, 0.1726, 0.0004], ["C", 0.1664, 0.6696, 0.0129], ["C", 0.3328, 0.0026, 0.0136], ["C", 0.1689, 0.1736, 0.0141], ["C", 0.3365, 0.5063, 0.0162], ["C", 0.5011, 0.8413, 0.0148], ["C", 0.5024, 0.3396, 0.0129], ["C", 0.6659, 0.6726, 0.013], ["C", 0.8386, 0.0041, 0.0125], ["C", 0.6697, 0.1724, 0.0131], ["C", 0.8375, 0.507, 0.0127], ["C", 0.0033, 0.8369, 0.0132], ["C", 0.0035, 0.3378, 0.0146], ["Si", 0.1655, 0.6668, 0.0552], ["Si", 0.3328, 0.9994, 0.0561], ["Si", 0.1662, 0.1675, 0.0564], ["Si", 0.3341, 0.5014, 0.0567], ["Si", 0.5007, 0.8348, 0.0559], ["Si", 0.5011, 0.3351, 0.0561], ["Si", 0.6665, 0.6682, 0.055], ["Si", 0.8342, 0.0001, 0.0549], ["Si", 0.6676, 0.1676, 0.0552], ["Si", 0.8348, 0.5016, 0.0549], ["Si", 0.0001, 0.8332, 0.055], ["Si", 0.0004, 0.3345, 0.0559], ["C", 0.1667, 0.5, 0.0693], ["C", 0.3333, 0.8333, 0.0693], ["C", 0.1667, 1.0, 0.0693], ["C", 0.3333, 0.3333, 0.0693], ["C", 0.5, 0.6667, 0.0693], ["C", 0.5, 0.1667, 0.0693], ["C", 0.6667, 0.5, 0.0693], ["C", 0.8333, 0.8333, 0.0693], ["C", 0.6667, 1.0, 0.0693], ["C", 0.8333, 0.3333, 0.0693], ["C", 0.0, 0.6667, 0.0693], ["C", 0.0, 0.1667, 0.0693], ["Si", 0.1667, 0.5, 0.1111], ["Si", 0.3333, 0.8333, 0.1111], ["Si", 0.1667, 1.0, 0.1111], ["Si", 0.3333, 0.3333, 0.1111], ["Si", 0.5, 0.6667, 0.1111], ["Si", 0.5, 0.1667, 0.1111], ["Si", 0.6667, 0.5, 0.1111], ["Si", 0.8333, 0.8333, 0.1111], ["Si", 0.6667, 1.0, 0.1111], ["Si", 0.8333, 0.3333, 0.1111], ["Si", 0.0, 0.6667, 0.1111], ["Si", 0.0, 0.1667, 0.1111], ["C", 0.1667, 0.6667, 0.125], ["C", 0.3333, 0.0, 0.125], ["C", 0.1667, 0.1667, 0.125], ["C", 0.3333, 0.5, 0.125], ["C", 0.5, 0.8333, 0.125], ["C", 0.5, 0.3333, 0.125], ["C", 0.6667, 0.6667, 0.125], ["C", 0.8333, 0.0, 0.125], ["C", 0.6667, 0.1667, 0.125], ["C", 0.8333, 0.5, 0.125], ["C", 0.0, 0.8333, 0.125], ["C", 0.0, 0.3333, 0.125], ["Si", 0.1667, 0.6667, 0.1667], ["Si", 0.3333, 0.0, 0.1667], ["Si", 0.1667, 0.1667, 0.1667], ["Si", 0.3333, 0.5, 0.1667], ["Si", 0.5, 0.8333, 0.1667], ["Si", 0.5, 0.3333, 0.1667], ["Si", 0.6667, 0.6667, 0.1667], ["Si", 0.8333, 0.0, 0.1667], ["Si", 0.6667, 0.1667, 0.1667], ["Si", 0.8333, 0.5, 0.1667], ["Si", 0.0, 0.8333, 0.1667], ["Si", 0.0, 0.3333, 0.1667], ["C", 1.0, 0.5, 0.1805], ["C", 0.1667, 0.8333, 0.1805], ["C", 0.0, 0.0, 0.1805], ["C", 0.1667, 0.3333, 0.1805], ["C", 0.3333, 0.6667, 0.1805], ["C", 0.3333, 0.1667, 0.1805], ["C", 0.5, 0.5, 0.1805], ["C", 0.6667, 0.8333, 0.1805], ["C", 0.5, 1.0, 0.1805], ["C", 0.6667, 0.3333, 0.1805], ["C", 0.8333, 0.6667, 0.1805], ["C", 0.8333, 0.1667, 0.1805], ["Si", 1.0, 0.5, 0.2222], ["Si", 0.1667, 0.8333, 0.2222], ["Si", 0.0, 0.0, 0.2222], ["Si", 0.1667, 0.3333, 0.2222], ["Si", 0.3333, 0.6667, 0.2222], ["Si", 0.3333, 0.1667, 0.2222], ["Si", 0.5, 0.5, 0.2222], ["Si", 0.6667, 0.8333, 0.2222], ["Si", 0.5, 1.0, 0.2222], ["Si", 0.6667, 0.3333, 0.2222], ["Si", 0.8333, 0.6667, 0.2222], ["Si", 0.8333, 0.1667, 0.2222], ["C", 0.1667, 0.6667, 0.2362], ["C", 0.3333, 0.0, 0.2362], ["C", 0.1667, 0.1667, 0.2362], ["C", 0.3333, 0.5, 0.2362], ["C", 0.5, 0.8333, 0.2362], ["C", 0.5, 0.3333, 0.2362], ["C", 0.6667, 0.6667, 0.2362], ["C", 0.8333, 0.0, 0.2362], ["C", 0.6667, 0.1667, 0.2362], ["C", 0.8333, 0.5, 0.2362], ["C", 0.0, 0.8333, 0.2362], ["C", 0.0, 0.3333, 0.2362], ["H", 0.1667, 0.6667, 0.2598], ["H", 0.3333, 0.0, 0.2598], ["H", 0.1667, 0.1667, 0.2598], ["H", 0.3333, 0.5, 0.2598], ["H", 0.5, 0.8333, 0.2598], ["H", 0.5, 0.3333, 0.2598], ["H", 0.6667, 0.6667, 0.2598], ["H", 0.8333, 0.0, 0.2598], ["H", 0.6667, 0.1667, 0.2598], ["H", 0.8333, 0.5, 0.2598], ["H", 0.0, 0.8333, 0.2598], ["H", 0.0, 0.3333, 0.2598], ["Si", 0.3619, 0.1913, 0.9042], ["N", 0.8462, 0.0023, 0.6841], ["O", 0.0262, 0.2762, 0.688], ["Si", 0.2769, 0.8516, 0.7198], ["Si", 0.1933, 0.3595, 0.9017], ["Si", 0.691, 0.1193, 0.8445], ["O", 0.651, 0.8652, 0.9645], ["O", 0.4971, 0.3066, 0.6897], ["O", 0.0171, 0.1897, 0.8123], ["O", 0.5455, 0.4765, 0.7347], ["Si", 0.3256, 0.9648, 0.8052], ["N", 0.9112, 0.7616, 0.7918], ["O", 0.5233, 0.265, 0.9176], ["O", 0.3175, 0.095, 0.8223], ["O", 0.999, 0.4753, 0.9623], ["O", 0.1807, 0.8423, 0.9616], ["O", 0.6853, 0.2869, 0.7599], ["Si", 0.6142, 0.2205, 0.7905], ["O", 0.0242, 0.5054, 0.6383], ["N", 0.2814, 0.024, 0.9187], ["Si", 0.5924, 0.646, 0.7294], ["Si", 0.186, 0.0741, 0.7256], ["O", 0.3817, 0.8351, 0.7427], ["Si", 0.4616, 0.2072, 0.8411], ["O", 0.6733, 0.3607, 0.9643], ["O", 0.2925, 0.0065, 0.7222], ["Al", 0.7808, 0.7, 0.9257], ["Al", 0.1019, 0.934, 0.9369], ["O", 0.3402, 0.661, 0.9666], ["N", 0.4893, 0.7829, 0.7912], ["Si", 0.9969, 0.0024, 0.6753], ["O", 0.6421, 0.6809, 0.6957], ["O", 0.7287, 0.0524, 0.7606], ["Al", 0.3515, 0.6856, 0.8905], ["O", 0.1158, 0.787, 0.6403], ["Al", 0.6774, 0.8351, 0.6773], ["O", 0.6336, 0.7281, 0.9175], ["O", 0.322, 0.3999, 0.6946], ["O", 0.042, 0.9755, 0.7441], ["O", 0.8548, 0.1915, 0.9647], ["O", 0.4772, 0.0561, 0.787], ["Si", 0.3712, 0.6971, 0.7606], ["Si", 0.9629, 0.7286, 0.6598], ["O", 0.9492, 0.2953, 0.7644], ["O", 0.7305, 0.0129, 0.9147], ["O", 0.2845, 0.8226, 0.6836], ["O", 0.8504, 0.6525, 0.7311], ["Al", 0.359, 0.9253, 0.9364], ["O", 0.9805, 0.5513, 0.7851], ["N", 0.3367, 0.8646, 0.8335], ["O", 0.1304, 0.9126, 0.8636], ["O", 0.4879, 0.008, 0.9643], ["O", 0.7404, 0.1932, 0.8106], ["Si", 0.3332, 0.519, 0.9508], ["Al", 0.7825, 0.2262, 0.7388], ["O", 0.0238, 0.0124, 0.6397], ["Si", 0.4177, 0.3551, 0.7148], ["O", 0.1458, 0.1041, 0.6925], ["O", 0.8461, 0.1845, 0.8624], ["O", 0.3313, 0.7119, 0.6406], ["Al", 0.8825, 0.1188, 0.8965], ["Si", 0.6833, 0.3765, 0.9282], ["O", 0.1188, 0.73, 0.7299], ["O", 0.0153, 0.282, 0.9172], ["O", 0.0512, 0.6821, 0.8344], ["Si", 0.4292, 0.8587, 0.6631], ["O", 0.4731, 0.5085, 0.964], ["Si", 0.9234, 0.3276, 0.9421], ["O", 0.2022, 0.5468, 0.6864], ["Al", 0.1504, 0.6345, 0.6624], ["Al", 0.8714, 0.1457, 0.79], ["O", 0.8023, 0.3246, 0.9205], ["Si", 0.9614, 0.6115, 0.7184], ["Si", 0.9835, 0.9044, 0.8769], ["O", 0.6492, 0.8131, 0.6393], ["O", 0.0476, 0.0175, 0.964], ["Si", 0.6622, 0.8815, 0.7735], ["O", 0.3948, 0.2454, 0.869], ["O", 0.7611, 0.1947, 0.7017], ["O", 0.5402, 0.8709, 0.6868], ["O", 0.5724, 0.1577, 0.8566], ["N", 0.7076, 0.783, 0.7522], ["O", 0.1936, 0.3716, 0.9659], ["O", 0.7358, 0.529, 0.9142], ["Si", 0.03, 0.7091, 0.7997], ["O", 0.1886, 0.3563, 0.6424], ["O", 0.571, 0.3093, 0.8142], ["Si", 0.5011, 0.3266, 0.6546], ["O", 0.1866, 0.847, 0.7868], ["O", 0.3041, 0.2336, 0.7378], ["O", 0.8263, 0.6637, 0.6387], ["O", 0.4531, 0.835, 0.9185], ["O", 0.9773, 0.6133, 0.6819], ["O", 0.7859, 0.9458, 0.8005], ["Si", 0.8592, 0.1655, 0.6788], ["Si", 0.0344, 0.4733, 0.7623], ["N", 0.9506, 0.8489, 0.9115], ["O", 0.8507, 0.8254, 0.8539], ["O", 0.426, 0.6905, 0.8554], ["O", 0.3577, 0.1864, 0.6401], ["O", 0.0026, 0.0764, 0.876], ["O", 0.503, 0.4718, 0.6409], ["O", 0.9518, 0.4625, 0.7303], ["O", 0.2113, 0.7246, 0.8848], ["O", 0.2566, 0.2582, 0.913], ["O", 0.9686, 0.8407, 0.6832], ["Al", 0.8914, 0.8052, 0.753], ["O", 0.4374, 0.6338, 0.7376], ["Si", 0.4624, 0.8097, 0.83], ["Si", 0.618, 0.8605, 0.929], ["Si", 0.1824, 0.794, 0.8561], ["O", 0.6462, 0.3323, 0.6406], ["O", 0.8293, 0.6945, 0.9635], ["O", 0.1598, 0.3621, 0.8675], ["Si", 0.1872, 0.395, 0.6778], ["Al", 0.0325, 0.2152, 0.8484], ["O", 0.6193, 0.9477, 0.8413], ["Al", 0.8468, 0.8375, 0.817], ["N", 0.2986, 0.5264, 0.9151], ["O", 0.831, 0.1801, 0.6432], ["O", 0.2081, 0.5612, 0.7663], ["O", 0.4873, 0.9938, 0.6407]]}, "structure_after_r2scan": {"lattice_angstrom": [[9.228, 5.328, 0.0], [-9.228, 5.328, 0.0], [0.0, 0.0, 45.317]], "sites_fractional": [["Si", 0.0015, 0.4961, 0.6034], ["Si", 0.1556, 0.8245, 0.6037], ["Si", 0.0019, 0.0022, 0.6047], ["Si", 0.1687, 0.3366, 0.6066], ["Si", 0.3348, 0.6736, 0.6036], ["Si", 0.3334, 0.167, 0.6042], ["Si", 0.4996, 0.4953, 0.6051], ["Si", 0.6644, 0.8288, 0.6048], ["Si", 0.4971, 0.9987, 0.6046], ["Si", 0.6638, 0.3316, 0.6044], ["Si", 0.8282, 0.6622, 0.6025], ["Si", 0.8321, 0.1665, 0.6073], ["C", 0.1661, 0.6661, 0.5895], ["C", 0.3269, 0.995, 0.5919], ["C", 0.1677, 0.1694, 0.5914], ["C", 0.3348, 0.5037, 0.5924], ["C", 0.5011, 0.8354, 0.5903], ["C", 0.4988, 0.3313, 0.5893], ["C", 0.6631, 0.6626, 0.5904], ["C", 0.8326, 0.9996, 0.5924], ["C", 0.6654, 0.1651, 0.592], ["C", 0.8328, 0.4968, 0.5907], ["C", 0.9957, 0.8323, 0.5903], ["C", 0.9991, 0.3285, 0.5913], ["Si", 0.1668, 0.6668, 0.5486], ["Si", 0.3318, 0.9988, 0.5495], ["Si", 0.1669, 0.1678, 0.5496], ["Si", 0.3337, 0.5007, 0.5498], ["Si", 0.5003, 0.8338, 0.549], ["Si", 0.4999, 0.3332, 0.5487], ["Si", 0.6655, 0.6655, 0.5491], ["Si", 0.8333, 0.0005, 0.55], ["Si", 0.6667, 0.1663, 0.5498], ["Si", 0.8328, 0.4988, 0.5491], ["Si", 0.9994, 0.8335, 0.5489], ["Si", 0.9997, 0.3316, 0.5497], ["C", 0.1667, 0.5, 0.5354], ["C", 0.3333, 0.8333, 0.5354], ["C", 0.1667, 1.0, 0.5354], ["C", 0.3333, 0.3333, 0.5354], ["C", 0.5, 0.6667, 0.5354], ["C", 0.5, 0.1667, 0.5354], ["C", 0.6667, 0.5, 0.5354], ["C", 0.8333, 0.8333, 0.5354], ["C", 0.6667, 1.0, 0.5354], ["C", 0.8333, 0.3333, 0.5354], ["C", 0.0, 0.6667, 0.5354], ["C", 0.0, 0.1667, 0.5354], ["Si", 0.1667, 0.5, 0.4936], ["Si", 0.3333, 0.8333, 0.4936], ["Si", 0.1667, 1.0, 0.4936], ["Si", 0.3333, 0.3333, 0.4936], ["Si", 0.5, 0.6667, 0.4936], ["Si", 0.5, 0.1667, 0.4936], ["Si", 0.6667, 0.5, 0.4936], ["Si", 0.8333, 0.8333, 0.4936], ["Si", 0.6667, 1.0, 0.4936], ["Si", 0.8333, 0.3333, 0.4936], ["Si", 0.0, 0.6667, 0.4936], ["Si", 0.0, 0.1667, 0.4936], ["C", 0.1667, 0.6667, 0.4797], ["C", 0.3333, 0.0, 0.4797], ["C", 0.1667, 0.1667, 0.4797], ["C", 0.3333, 0.5, 0.4797], ["C", 0.5, 0.8333, 0.4797], ["C", 0.5, 0.3333, 0.4797], ["C", 0.6667, 0.6667, 0.4797], ["C", 0.8333, 0.0, 0.4797], ["C", 0.6667, 0.1667, 0.4797], ["C", 0.8333, 0.5, 0.4797], ["C", 0.0, 0.8333, 0.4797], ["C", 0.0, 0.3333, 0.4797], ["Si", 0.1667, 0.6667, 0.438], ["Si", 0.3333, 0.0, 0.438], ["Si", 0.1667, 0.1667, 0.438], ["Si", 0.3333, 0.5, 0.438], ["Si", 0.5, 0.8333, 0.438], ["Si", 0.5, 0.3333, 0.438], ["Si", 0.6667, 0.6667, 0.438], ["Si", 0.8333, 0.0, 0.438], ["Si", 0.6667, 0.1667, 0.438], ["Si", 0.8333, 0.5, 0.438], ["Si", 0.0, 0.8333, 0.438], ["Si", 0.0, 0.3333, 0.438], ["C", 1.0, 0.5, 0.4243], ["C", 0.1667, 0.8333, 0.4243], ["C", 0.0, 0.0, 0.4243], ["C", 0.1667, 0.3333, 0.4243], ["C", 0.3333, 0.6667, 0.4243], ["C", 0.3333, 0.1667, 0.4243], ["C", 0.5, 0.5, 0.4243], ["C", 0.6667, 0.8333, 0.4243], ["C", 0.5, 1.0, 0.4243], ["C", 0.6667, 0.3333, 0.4243], ["C", 0.8333, 0.6667, 0.4243], ["C", 0.8333, 0.1667, 0.4243], ["Si", 1.0, 0.5, 0.3825], ["Si", 0.1667, 0.8333, 0.3825], ["Si", 0.0, 0.0, 0.3825], ["Si", 0.1667, 0.3333, 0.3825], ["Si", 0.3333, 0.6667, 0.3825], ["Si", 0.3333, 0.1667, 0.3825], ["Si", 0.5, 0.5, 0.3825], ["Si", 0.6667, 0.8333, 0.3825], ["Si", 0.5, 1.0, 0.3825], ["Si", 0.6667, 0.3333, 0.3825], ["Si", 0.8333, 0.6667, 0.3825], ["Si", 0.8333, 0.1667, 0.3825], ["C", 0.1667, 0.6667, 0.3686], ["C", 0.3333, 0.0, 0.3686], ["C", 0.1667, 0.1667, 0.3686], ["C", 0.3333, 0.5, 0.3686], ["C", 0.5, 0.8333, 0.3686], ["C", 0.5, 0.3333, 0.3686], ["C", 0.6667, 0.6667, 0.3686], ["C", 0.8333, 0.0, 0.3686], ["C", 0.6667, 0.1667, 0.3686], ["C", 0.8333, 0.5, 0.3686], ["C", 0.0, 0.8333, 0.3686], ["C", 0.0, 0.3333, 0.3686], ["H", 0.1667, 0.6667, 0.345], ["H", 0.3333, 0.0, 0.345], ["H", 0.1667, 0.1667, 0.345], ["H", 0.3333, 0.5, 0.345], ["H", 0.5, 0.8333, 0.345], ["H", 0.5, 0.3333, 0.345], ["H", 0.6667, 0.6667, 0.345], ["H", 0.8333, 0.0, 0.345], ["H", 0.6667, 0.1667, 0.345], ["H", 0.8333, 0.5, 0.345], ["H", 0.0, 0.8333, 0.345], ["H", 0.0, 0.3333, 0.345], ["Si", 0.0, 0.4957, 0.9987], ["Si", 0.1656, 0.8307, 0.9985], ["Si", 0.0071, 0.9998, 0.9984], ["Si", 0.1709, 0.3395, 0.0018], ["Si", 0.3355, 0.6682, 0.0023], ["Si", 0.3336, 0.1677, 0.007], ["Si", 0.4978, 0.5041, 0.0002], ["Si", 0.6644, 0.8378, 0.9994], ["Si", 0.5012, 0.0023, 0.9994], ["Si", 0.6708, 0.3375, 0.9994], ["Si", 0.832, 0.6709, 0.9984], ["Si", 0.8375, 0.1682, 0.0005], ["C", 0.1654, 0.6654, 0.0129], ["C", 0.3321, 0.9994, 0.0137], ["C", 0.1678, 0.17, 0.0143], ["C", 0.3351, 0.5023, 0.0162], ["C", 0.4998, 0.8369, 0.0147], ["C", 0.502, 0.3363, 0.0131], ["C", 0.6651, 0.6691, 0.0132], ["C", 0.8375, 0.0005, 0.0125], ["C", 0.6686, 0.1688, 0.013], ["C", 0.8363, 0.5034, 0.0127], ["C", 0.0018, 0.8328, 0.0134], ["C", 0.002, 0.3339, 0.0147], ["Si", 0.1651, 0.6659, 0.0551], ["Si", 0.3326, 0.9991, 0.056], ["Si", 0.1661, 0.167, 0.0564], ["Si", 0.3339, 0.5009, 0.0565], ["Si", 0.5004, 0.8341, 0.0557], ["Si", 0.5007, 0.3344, 0.0561], ["Si", 0.6661, 0.6676, 0.055], ["Si", 0.8341, 0.9994, 0.0548], ["Si", 0.6674, 0.1669, 0.055], ["Si", 0.8348, 0.501, 0.0547], ["Si", 0.9999, 0.8326, 0.0549], ["Si", 0.0003, 0.334, 0.0558], ["C", 0.1667, 0.5, 0.0693], ["C", 0.3333, 0.8333, 0.0693], ["C", 0.1667, 1.0, 0.0693], ["C", 0.3333, 0.3333, 0.0693], ["C", 0.5, 0.6667, 0.0693], ["C", 0.5, 0.1667, 0.0693], ["C", 0.6667, 0.5, 0.0693], ["C", 0.8333, 0.8333, 0.0693], ["C", 0.6667, 1.0, 0.0693], ["C", 0.8333, 0.3333, 0.0693], ["C", 0.0, 0.6667, 0.0693], ["C", 0.0, 0.1667, 0.0693], ["Si", 0.1667, 0.5, 0.1111], ["Si", 0.3333, 0.8333, 0.1111], ["Si", 0.1667, 1.0, 0.1111], ["Si", 0.3333, 0.3333, 0.1111], ["Si", 0.5, 0.6667, 0.1111], ["Si", 0.5, 0.1667, 0.1111], ["Si", 0.6667, 0.5, 0.1111], ["Si", 0.8333, 0.8333, 0.1111], ["Si", 0.6667, 1.0, 0.1111], ["Si", 0.8333, 0.3333, 0.1111], ["Si", 0.0, 0.6667, 0.1111], ["Si", 0.0, 0.1667, 0.1111], ["C", 0.1667, 0.6667, 0.125], ["C", 0.3333, 0.0, 0.125], ["C", 0.1667, 0.1667, 0.125], ["C", 0.3333, 0.5, 0.125], ["C", 0.5, 0.8333, 0.125], ["C", 0.5, 0.3333, 0.125], ["C", 0.6667, 0.6667, 0.125], ["C", 0.8333, 0.0, 0.125], ["C", 0.6667, 0.1667, 0.125], ["C", 0.8333, 0.5, 0.125], ["C", 0.0, 0.8333, 0.125], ["C", 0.0, 0.3333, 0.125], ["Si", 0.1667, 0.6667, 0.1667], ["Si", 0.3333, 0.0, 0.1667], ["Si", 0.1667, 0.1667, 0.1667], ["Si", 0.3333, 0.5, 0.1667], ["Si", 0.5, 0.8333, 0.1667], ["Si", 0.5, 0.3333, 0.1667], ["Si", 0.6667, 0.6667, 0.1667], ["Si", 0.8333, 0.0, 0.1667], ["Si", 0.6667, 0.1667, 0.1667], ["Si", 0.8333, 0.5, 0.1667], ["Si", 0.0, 0.8333, 0.1667], ["Si", 0.0, 0.3333, 0.1667], ["C", 1.0, 0.5, 0.1805], ["C", 0.1667, 0.8333, 0.1805], ["C", 0.0, 0.0, 0.1805], ["C", 0.1667, 0.3333, 0.1805], ["C", 0.3333, 0.6667, 0.1805], ["C", 0.3333, 0.1667, 0.1805], ["C", 0.5, 0.5, 0.1805], ["C", 0.6667, 0.8333, 0.1805], ["C", 0.5, 1.0, 0.1805], ["C", 0.6667, 0.3333, 0.1805], ["C", 0.8333, 0.6667, 0.1805], ["C", 0.8333, 0.1667, 0.1805], ["Si", 1.0, 0.5, 0.2222], ["Si", 0.1667, 0.8333, 0.2222], ["Si", 0.0, 0.0, 0.2222], ["Si", 0.1667, 0.3333, 0.2222], ["Si", 0.3333, 0.6667, 0.2222], ["Si", 0.3333, 0.1667, 0.2222], ["Si", 0.5, 0.5, 0.2222], ["Si", 0.6667, 0.8333, 0.2222], ["Si", 0.5, 1.0, 0.2222], ["Si", 0.6667, 0.3333, 0.2222], ["Si", 0.8333, 0.6667, 0.2222], ["Si", 0.8333, 0.1667, 0.2222], ["C", 0.1667, 0.6667, 0.2362], ["C", 0.3333, 0.0, 0.2362], ["C", 0.1667, 0.1667, 0.2362], ["C", 0.3333, 0.5, 0.2362], ["C", 0.5, 0.8333, 0.2362], ["C", 0.5, 0.3333, 0.2362], ["C", 0.6667, 0.6667, 0.2362], ["C", 0.8333, 0.0, 0.2362], ["C", 0.6667, 0.1667, 0.2362], ["C", 0.8333, 0.5, 0.2362], ["C", 0.0, 0.8333, 0.2362], ["C", 0.0, 0.3333, 0.2362], ["H", 0.1667, 0.6667, 0.2598], ["H", 0.3333, 0.0, 0.2598], ["H", 0.1667, 0.1667, 0.2598], ["H", 0.3333, 0.5, 0.2598], ["H", 0.5, 0.8333, 0.2598], ["H", 0.5, 0.3333, 0.2598], ["H", 0.6667, 0.6667, 0.2598], ["H", 0.8333, 0.0, 0.2598], ["H", 0.6667, 0.1667, 0.2598], ["H", 0.8333, 0.5, 0.2598], ["H", 0.0, 0.8333, 0.2598], ["H", 0.0, 0.3333, 0.2598], ["Si", 0.361, 0.1792, 0.9043], ["N", 0.8433, 0.9939, 0.6842], ["O", 0.0236, 0.2681, 0.688], ["Si", 0.2753, 0.8402, 0.7203], ["Si", 0.1926, 0.3472, 0.902], ["Si", 0.6879, 0.1023, 0.8452], ["O", 0.6498, 0.8564, 0.9645], ["O", 0.494, 0.2991, 0.6895], ["O", 0.0157, 0.1745, 0.8124], ["O", 0.5425, 0.4645, 0.7346], ["Si", 0.3211, 0.9455, 0.8062], ["N", 0.9079, 0.7451, 0.7928], ["O", 0.5229, 0.255, 0.9176], ["O", 0.3122, 0.0761, 0.823], ["O", 0.9973, 0.4678, 0.9621], ["O", 0.1788, 0.8342, 0.9619], ["O", 0.6791, 0.2673, 0.7606], ["Si", 0.6096, 0.2015, 0.7913], ["O", 0.0241, 0.5019, 0.6381], ["N", 0.2799, 0.0116, 0.9185], ["Si", 0.5893, 0.6341, 0.7297], ["Si", 0.1827, 0.0615, 0.7265], ["O", 0.3783, 0.8207, 0.7432], ["Si", 0.4574, 0.1888, 0.8415], ["O", 0.6719, 0.3529, 0.9643], ["O", 0.2905, 0.9949, 0.7232], ["Al", 0.7801, 0.6904, 0.9261], ["Al", 0.1012, 0.9256, 0.9373], ["O", 0.3365, 0.6528, 0.9664], ["N", 0.4854, 0.7671, 0.792], ["Si", 0.9939, 0.993, 0.6757], ["O", 0.6368, 0.6726, 0.6961], ["O", 0.7263, 0.0357, 0.7613], ["Al", 0.3495, 0.6729, 0.8911], ["O", 0.1139, 0.7819, 0.6406], ["Al", 0.6735, 0.8269, 0.6775], ["O", 0.632, 0.7171, 0.9176], ["O", 0.3166, 0.3881, 0.6947], ["O", 0.0394, 0.9612, 0.7451], ["O", 0.8543, 0.1839, 0.9647], ["O", 0.4728, 0.0368, 0.7882], ["Si", 0.3669, 0.6824, 0.7613], ["Si", 0.961, 0.7207, 0.6602], ["O", 0.9443, 0.2799, 0.7647], ["O", 0.7298, 0.0019, 0.9149], ["O", 0.2827, 0.8151, 0.6839], ["O", 0.8482, 0.6395, 0.7315], ["Al", 0.3573, 0.9149, 0.9368], ["O", 0.9745, 0.5336, 0.7856], ["N", 0.3325, 0.8464, 0.8347], ["O", 0.1258, 0.8937, 0.8639], ["O", 0.4864, 0.0002, 0.9643], ["O", 0.7366, 0.1756, 0.8113], ["Si", 0.3306, 0.5101, 0.9512], ["Al", 0.7773, 0.2084, 0.7394], ["O", 0.0235, 0.0069, 0.6402], ["Si", 0.4129, 0.3435, 0.7149], ["O", 0.142, 0.0912, 0.6934], ["O", 0.8441, 0.1678, 0.8628], ["O", 0.3303, 0.708, 0.6405], ["Al", 0.8834, 0.1051, 0.8969], ["Si", 0.6829, 0.3669, 0.9282], ["O", 0.117, 0.7177, 0.7299], ["O", 0.0142, 0.2708, 0.9175], ["O", 0.0464, 0.661, 0.8352], ["Si", 0.4277, 0.8539, 0.6631], ["O", 0.4712, 0.5012, 0.9642], ["Si", 0.9232, 0.3194, 0.9421], ["O", 0.2012, 0.5396, 0.6859], ["Al", 0.1502, 0.6292, 0.6622], ["Al", 0.8688, 0.1295, 0.7904], ["O", 0.8016, 0.3149, 0.9205], ["Si", 0.9594, 0.5992, 0.7186], ["Si", 0.9818, 0.8898, 0.8774], ["O", 0.646, 0.8085, 0.6395], ["O", 0.0488, 0.0117, 0.9642], ["Si", 0.6591, 0.8652, 0.7744], ["O", 0.3926, 0.2311, 0.8692], ["O", 0.758, 0.1844, 0.7021], ["O", 0.5386, 0.8661, 0.6869], ["O", 0.5679, 0.1394, 0.8572], ["N", 0.7048, 0.7674, 0.7531], ["O", 0.191, 0.3635, 0.966], ["O", 0.7366, 0.5201, 0.9144], ["Si", 0.0251, 0.6907, 0.8007], ["O", 0.1859, 0.35, 0.6423], ["O", 0.5657, 0.291, 0.8147], ["Si", 0.4989, 0.3224, 0.6545], ["O", 0.1832, 0.826, 0.7879], ["O", 0.3006, 0.2223, 0.7381], ["O", 0.8259, 0.6586, 0.6388], ["O", 0.4518, 0.8238, 0.9187], ["O", 0.9752, 0.6047, 0.6821], ["O", 0.7832, 0.9293, 0.8014], ["Si", 0.8564, 0.1571, 0.6789], ["Si", 0.0297, 0.4581, 0.7626], ["N", 0.9497, 0.8386, 0.9122], ["O", 0.8474, 0.8091, 0.8548], ["O", 0.4228, 0.6736, 0.8563], ["O", 0.3559, 0.183, 0.64], ["O", 0.0024, 0.0623, 0.8762], ["O", 0.501, 0.468, 0.6409], ["O", 0.9497, 0.4502, 0.7306], ["O", 0.2053, 0.7053, 0.8857], ["O", 0.2553, 0.2456, 0.9134], ["O", 0.9636, 0.8308, 0.6836], ["Al", 0.8889, 0.7902, 0.7541], ["O", 0.434, 0.6206, 0.7383], ["Si", 0.4589, 0.7926, 0.8308], ["Si", 0.6169, 0.8497, 0.9291], ["Si", 0.1772, 0.7743, 0.8568], ["O", 0.6441, 0.329, 0.6404], ["O", 0.8267, 0.6868, 0.9637], ["O", 0.1577, 0.3472, 0.8679], ["Si", 0.1843, 0.3868, 0.6777], ["Al", 0.0312, 0.2008, 0.8484], ["O", 0.6158, 0.9307, 0.8421], ["Al", 0.8442, 0.8215, 0.8179], ["N", 0.2969, 0.5139, 0.9154], ["O", 0.8293, 0.1741, 0.6433], ["O", 0.2035, 0.546, 0.7668], ["O", 0.4848, 0.9888, 0.6409]]}, "definitions": "The barrier for holes is the channel's valence edge less the insulator's, and that for electrons is the insulator's conduction edge less the channel's. By our own rule, the glass's valence edge passes over one filled level for every 20 anions, which in oxides usually puts it 0.2 to 0.7 eV under the highest, and with nitrogen can put it further. Its conduction edge passes over up to as many empty levels that are spread over fewer than ten atoms.", "run_times": ["r²SCAN and HSE06 on the channel's crystal (8 atoms): 8 s on 16 vCPUs (Intel Xeon).", "melt, quench and vibrations of the glass with PET-MAD, 6 runs (119 atoms): 1,341 to 2,160 s each on 4 vCPUs (AMD EPYC, Intel Xeon).", "r²SCAN relaxation of the glass in the DFT code, 6 runs (119 atoms): 107 to 405 s each on 16 vCPUs (AMD EPYC, Intel Xeon).", "levels of the glass in the DFT code, once with HSE06 and twice with dielectric-dependent PBE0, 6 runs (119 atoms): 224 to 442 s each on 16 vCPUs (AMD EPYC, Intel Xeon).", "melt and quench of the insulator on the channel with PET-MAD, 10 runs (290 atoms): 840 to 3,202 s each on 16 vCPUs (AMD EPYC, Intel Xeon).", "r²SCAN relaxation of the stack in the DFT code, 10 runs (386 atoms): 138 to 416 s each on 16 vCPUs (AMD EPYC, Intel Xeon)."]}